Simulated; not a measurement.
{"formula": "AgInSe2", "space_group": "I-42d", "property": "band gap", "method": {"name": "HSE06, without phonons or spin–orbit coupling, but for the values that name the coupling", "program": "dft", "known_error": "In our tests on 80 compounds of Cu or Ag, HSE06 missed the measured gap by 0.35 eV on average, and was usually too narrow."}, "structure": {"cell": {"a": 6.124, "c": 11.774}, "sites": [["Ag", "4a", 0, 0, 0], ["In", "4b", 0, 0, 0.5], ["Se", "8d", 0.2556, 0.25, 0.125]], "relaxed_in": "r²SCAN+rVV10", "starting_structure": "a measured one from the Crystallography Open Database"}, "values": {"band_gap_eV": 0.93, "gap_type": "direct", "valence_top_at": "Γ", "conduction_bottom_at": "Γ", "least_direct_gap_eV": 0.93, "band_gap_with_spin_orbit_eV": 0.89}, "measured": ["The measured band gap is 1.24 eV, at 80 K, by optical absorption, on a single crystal, taken here to be of the form with space group I-42d (Bodnar, 2008).", "A measured gap includes the effects of vibrations and of spin–orbit coupling, which usually narrow it, and an optical one is lower again by the exciton's binding. Where the gap is indirect, a value that isn't said to be direct or indirect may be the lowest direct gap.", "Measured: band gap 1.22 eV (single crystal, 295 K, optical absorption edge).", "Measured: band gap 1.18 eV.", "Measured: band gap 1.24 eV (chalcopyrite)."], "ground_state": {"method": "r²SCAN+rVV10", "program": "dft", "energy_above_hull_meV_per_atom": 0, "band_gap_eV": 0.36, "magnetic_order": "none"}, "notes_on_the_results": {"notes": ["The gap with spin–orbit coupling is HSE06's, less the 0.04 eV that the coupling takes from the gap in r²SCAN on this structure."]}, "run_times": {"this_property": ["HSE06 single point, 2 runs (8 atoms, 75 k-points): 20 to 23 s each on 16 vCPUs (AMD EPYC).", "r²SCAN single point, 2 runs (8 atoms): 12 s (75 k-points) and 18 s (200 k-points) on 4 vCPUs (AMD EPYC).", "r²SCAN single point with band energies, 2 runs (8 atoms, 5×5×5 k-mesh): 8 s (bands at 3 k-points) and 47 s (bands at 70 k-points) on 4 vCPUs (AMD EPYC).", "r²SCAN+SOC single point with band energies (8 atoms, 75 k-points, with a search for the band edges): 2.0 min on 16 vCPUs (AMD EPYC).", "Together these used 49 vCPU-minutes.", "Of these, the runs added for a study of the band edges with spin–orbit coupling used 38 vCPU-minutes."]}}